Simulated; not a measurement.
{"formula": "Sn7GeO16", "space_group": "Immm", "property": "point defect", "of": {"defect": "Sb on Ge's site"}, "method": {"name": "r²SCAN supercell at one k-point, searched from several starting structures in PBEsol, relaxed in VASP, given its energies by single points in our DFT code, corrected for its size, and set against HSE06's band edges", "program": "VASP 6.6.1 for the supercells' structures, with our DFT code for their energies, our DFT code for the band edges and the permittivity, and pydefect 0.10.1 for the correction", "known_error": "Twenty donors' levels were 0.15 eV from measured ones on average, but the seven deeper than 0.1 eV were 0.4 off and the worst 1.4; formation energies were 0.5 eV off for Schottky and Frenkel pairs, nearly all in halides, and a like calculation of neutral oxygen vacancies was 0.8 eV off. All those tests but the oxygen vacancies' had VASP's energies for the supercells, and not our DFT code's. The cells weren't relaxed again in our DFT code, which would usually change the energies only slightly."}, "notes": ["Charges from +1 to −1 were calculated, in a supercell of 120 atoms whose images lie 12.3 Å apart. There, at one mean-value k-point, away from Γ, VASP relaxed eight defect structures with PBEsol, and then, with r²SCAN, the best at each charge that the defect held. A relaxation stops, often at its first step in the second functional, once it is predicted to gain under 4 meV more in the first or 8 meV in the second, and that gain is counted. One that runs out of steps may have up to 50 meV left. The size correction (after Kumagai and Oba) uses a static permittivity of 9.9 to 13.1 by axis.", "O₂ is taken as no richer than at 1000 K and 1 bar, and all else is at 0 K.", "The remaining notes are on the crystal's structure and ground state.", "The gap of an oxide of Zn, Cd, In or tetravalent Sn in r²SCAN is often half the real one."], "caution": "Some of these results are doubtful; see the notes after them.", "values": {"host_band_gap_eV": 2.84, "stable_charges": [1, 0], "further_charges_may_be_stable": true, "transition_levels": [{"charges": "+1/0", "above_valence_band_eV": 2.81, "below_conduction_band_eV": 0.02, "kind": "shallow donor"}], "formation_energy_with_fermi_level_at_valence_band_top_eV": {"+1": -3.12, "0": -0.3}, "formation_energy_with_fermi_level_in_mid_gap_eV": -1.7, "growth_for_these_energies": {"favours_the_defect": "most", "chemical_potentials_from_elements_at_0_K_eV": {"Sb": -2.3, "Ge": -3.25}, "in_equilibrium_with": ["the phases into which the crystal would decompose, in its place", "solid SnO₂ from the Materials Project", "solid SbO₂ from the Materials Project"]}}, "structure": {"cell": {"a": 6.671, "b": 6.682, "c": 12.634}, "sites": [["Sn", "2a", 0, 0, 0], ["Sn", "4i", 0, 0, 0.2544], ["Sn", "4j", 0.5, 0, 0.1233], ["Sn", "4j", 0.5, 0, 0.3765], ["Ge", "2c", 0.5, 0.5, 0], ["O", "4e", 0.3035, 0, 0], ["O", "4f", 0.2051, 0.5, 0], ["O", "8l", 0, 0.1872, 0.3849], ["O", "8l", 0, 0.1944, 0.1268], ["O", "8m", 0.3064, 0, 0.2491]], "relaxed_in": "r²SCAN", "starting_structure": "an ordered model of a disordered alloy, made by putting other elements into a structure from the Materials Project or the Crystallography Open Database and relaxing it with the learned potential PET-OMat"}, "ground_state": {"method": "r²SCAN", "program": "our DFT code", "energy_above_hull_meV_per_atom": 20, "magnetic_order": "none"}, "notes_on_the_results": {"notes": ["Its formation energy is below zero at every Fermi level, so either the crystal takes up this defect in bulk, or a competing phase that would limit it isn't listed.", "Aligned by the mean electrostatic potential, HSE06's valence-band top lies 0.90 eV below r²SCAN's, and its conduction-band bottom 0.17 eV above r²SCAN's, whose gap is 1.76 eV with the supercell's settings. These values leave out spin–orbit coupling, which hardly changes the ground state's gap. Unless it is said below, a deep level stays put while those edges move, so its depth changes by that edge's shift.", "The formation energies and levels are from single points in our DFT code with r²SCAN, at the same k-point, on the structures that VASP relaxed: the perfect cell's and the defect's at a charge of +1. The elements' energies are our DFT code's too, as the chemical potentials are. The structures, the spins, the orbitals that decide which states count and the band masses are VASP's. So are r²SCAN's own gap and band edges above.", "The level (+1/0) is shallow: no deeper state of its electron was found by a search that began in PBEsol, and a hydrogen-like model with a calculated band mass of 0.23 free-electron masses binds it by roughly 0.022 eV.", "At a charge of +1, it has 6 O at 2.00 Å, where Ge had 6 O at 1.92 to 1.97 Å.", "These energies put the crystal 20 meV per atom above its competing phases of other formulas, which is within the functional's error, so it is taken as level with them, which narrows the chemical potentials' range or fixes them.", "At a charge of −1 the extra electrons spread widely from each of the search's usual starting structures that settled in PBEsol, whose conduction band lies too low. So four distorted starting structures were relaxed again at a k-point where that band lies 1.04 eV higher. None gave a settled structure with those electrons localised in the gap. A DX centre isn't ruled out.", "Only the nearest neighbours are listed, so longer bonds may be left out. HSE06 often makes so wide a gap too narrow, by a few tenths of an eV or, in the widest, by over 2 eV, so levels may lie further from one edge or both than is given, and one just inside the true gap may be missed. The edges' error also passes into the formation energies of charged states, and of those with a shallow or localised carrier."]}, "run_times": {"this_property": ["Our DFT code, r²SCAN single point, 3 runs: from 11 s (24 atoms, 32 k-points) to 35 s (120 atoms, 1 k-point, charged cell) on 4 vCPUs, summing to 73 s.", "Our DFT code, HSE06 single point (24 atoms, 32 k-points): 51 s on 16 vCPUs (AMD EPYC).", "Our DFT code, r²SCAN single point with band energies (24 atoms, 75 k-points, bands at 4 k-points): 14 s on 4 vCPUs (AMD EPYC).", "Our DFT code, r²SCAN DFPT Γ-point phonons, permittivity and Born charges with their ground state (24 atoms, 72 k-points, further k-points of its own for the field's response): 2.2 min on 16 vCPUs (AMD EPYC).", "pydefect, finite-size charge corrections, 8 runs: 2 to 4 s each on 4 vCPUs (AMD EPYC), summing to 25 s.", "Its runs, timed or not, include those on the perfect crystal, and any on an element, but not those behind its hull of competing phases."]}}